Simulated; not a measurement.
{"formula": "Mo6Co7", "space_group": "R-3m", "property": "surface energy and work function", "of": {"face": "(0 0 0 1)", "terminations": ["3 Co, with Mo at 1.12 Å beneath it as cut", "Mo, with Co at 0.37 Å beneath it as cut"]}, "method": {"name": "r²SCAN on a slab", "program": "dft", "known_error": "In our r²SCAN tests on four faces of Fe and Ni, work functions were 0.25 to 1.0 eV too low, and Fe's mean surface energy matched measurement; other magnets' are untested."}, "notes": ["The slab was started in the crystal's magnetic order, and no other was tried at the face.", "The surface stress is rough: in our test on one face of a metal, it went from 0.8 to 1.9 N/m with the mesh and the thickness.", "The moments are sizes, for each element's outermost atoms, however deep those lie. Each is within a sphere whose radius is about 0.4 of its atom's shortest bond, so a change in that bond at the face changes the value by that alone.", "The cut breaks 45.9 Mo–Co (2.68 to 2.85 Å), 15.3 Co–Co (2.38 Å) and 5.1 Mo–Mo (2.68 Å) bonds per nm², for the two new faces together.", "The slab's two sides differ, so its energy and stress are their means, and any pair of numbers is in the order of the terminations.", "The slab is bare and stoichiometric. A learned potential (PET-OMat) chose its cut and starting positions, from which r²SCAN relaxed it, with its middle held. A reconstruction may have been missed, and no other thickness was tried.", "The remaining notes are on the crystal's structure and ground state.", "r²SCAN puts the magnetic metals Cr, Fe and Co too low in energy beside many of their compounds, so one that has been made can seem unstable, most of all where that element is among its competing phases.", "r²SCAN can give a metal moments that are too large, or that the real one lacks, and can choose the wrong order."], "caution": "The crystal's structure or ground state is in some doubt; see the notes after the results.", "structure": {"cell": {"a": 4.756, "c": 25.549}, "sites": [["Mo", "6c", 0, 0, 0.1666], ["Mo", "6c", 0, 0, 0.3479], ["Mo", "6c", 0, 0, 0.4529], ["Co", "3a", 0, 0, 0], ["Co", "18h", 0.1681, 0.8319, 0.9243]], "relaxed_in": "r²SCAN", "starting_structure": "a measured one from the Crystallography Open Database", "slab": {"atoms": 26, "thickness_A": 17.0, "surface_cell": {"a": 4.76, "b": 4.76, "gamma": 120.0}}}, "values": {"mean_surface_energy_J_per_m2": 2.88, "work_function_eV": [5.05, 4.5], "mean_tensile_surface_stress_averaged_over_directions_N_per_m": 2.2, "outer_atoms_move_out_from_slab_middle_A": [{"Co": -0.14}, {"Mo": -0.22}], "moment_within_spheres_of_topmost_atoms_μB": [{"Co": 1.52}, {"Co": 1.92}], "their_moment_within_spheres_in_the_crystal_μB": [{"Co": 1.67}, {"Co": 1.91}]}, "ground_state": {"method": "r²SCAN", "program": "dft", "energy_above_hull_meV_per_atom": 83, "magnetic_order": "ferromagnetic", "kind_of_order_is_decided_in_this_method": false}, "notes_on_the_results": {"notes": ["The remaining notes are on the crystal's structure and ground state.", "The magnetic order is undecided, since the lowest states are too close to rank with confidence."]}, "run_times": {"this_property": ["The learned potential PET-OMat, first guess at the structure, which DFT may not use (13 atoms): 12 s on 4 vCPUs (AMD EPYC).", "The learned potential PET-OMat, screening and relaxations of candidate slabs, 3 runs (at most 96 atoms): from 74 s (1 face) to 3.6 min (13 faces) on 16 vCPUs (AMD EPYC), summing to 6.2 min.", "r²SCAN relaxation in a fixed cell, 3 runs (spin-polarised, cell with vacuum): from 2.0 min (26 atoms, 64 k-points, 9 steps) to 4.3 min (39 atoms, 64 k-points, 8 steps) on 16 vCPUs (AMD EPYC), summing to 8.7 min.", "r²SCAN single point, 6 runs (spin-polarised): from 49 s (13 atoms, 1,152 k-points) to 4.1 min (39 atoms, 84 k-points, cell with vacuum) on 16 vCPUs (AMD EPYC), summing to 12 min.", "Together these used 7.1 vCPU-hours.", "These runs were for 3 cuts of its faces together."]}}